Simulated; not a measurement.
{"step": "SiHBr2* → SiHBr* + Br*", "face": "TiSi(210)", "about": "Part of a network of reactions for the thermal atomic layer deposition of TiSi on itself. The slab was cut from the crystal at rev-vdW-DF2's lattice (a = 6.520, b = 3.632, c = 4.994 Å), and is 8.2 Å thick, with its lowest 56% of atoms held and Si outermost. In rev-vdW-DF2 it had the lowest surface energy of 38 endings of 9 low-index faces that aren't polar, each in its smallest cell, at chemical potentials midway between those of the film's equilibria with its two neighbouring solids. In rev-vdW-DF2's tests of this slab with Cl, CO and an adatom, a finer k-mesh than the energies' moved an energy of adsorption by up to 0.005 eV (0.3%), a wider cell (where the site was the same) by 0.006 eV (0.4%), and more held layers by 0.03 eV (1.6%), where the percentages are of those energies' mean size.", "method": "Plane-wave PAW DFT in our DFT code. rev-vdW-DF2 made the structures and vibrations, from starts that learned potentials proposed, and r²SCAN+rVV10, optB88-vdW and RPBE are single points on those structures. optB88-vdW is close kin to rev-vdW-DF2, so their agreement shows little, and RPBE has no dispersion, so it binds large fragments too weakly. A star marks what is adsorbed. Each fragment is alone in its cell on a clean face, where a film that grows is crowded and rough. Energies are electronic, with no zero-point energy unless they say so. The slab is Ti32Si32, with its lowest 36 atoms held, in a cell of 0.97 nm² by 25 Å, with a dipole correction. Its k-mesh is 2×2 shifted for structures and 3×3 shifted for energies, which are extrapolated from a Gaussian smearing of 0.2 eV. Each energy had a search for lower electronic states. rev-vdW-DF2's also tested for a magnet, and the other methods have spin only where it found one. Wavenumbers are with the slab held still, so by the reduced mass the stretch of a bond to one of its atoms is too low, by up to about half where that atom is much the lighter. Reactants and products are each at their lowest found, and apart, from runs that aren't among those timed here. Atoms count as bonded within 1.22 times the sum of their covalent radii plus 0.1 Å, and hollows of different stacking aren't told apart.", "search": "The learned potential PET-MAD began 18 scans and 40 guesses with the bonds half made, and refined the lowest, which it also tried at 24 other places. Another learned potential climbed from 32 copies of the lowest tops. DFT tried 3 of the lowest paths, and a lower one may exist. Moves between sites and conformers are taken to be faster than the step. One calculator jumped between all these structures, which is the likely cause of any warning on its trajectory's energy.", "known_errors": ["Against 15 barriers of small molecules on Ru, Rh, Ir and NiAl, derived from measurements (three are those of functionals that match molecular beams, one of them RPBE), the mean absolute error was 0.41 eV (46% of the mean size) in rev-vdW-DF2, 0.50 (55%) in r²SCAN+rVV10, 0.35 (39%) in optB88-vdW and 0.16 (18%) in RPBE. On average rev-vdW-DF2 put the 7 from the gas 0.56 eV (77%) too low, the 5 splittings on the surface 0.29 eV (31%) too low and the 3 recombinations 0.28 eV (22%) too high. In rev-vdW-DF2, 29 differences between them of over 0.2 eV (0.87 on average) were 58% off, and 86% had the right sign. So rev-vdW-DF2 missed our pass mark (0.2 eV and 25%, with differences under 50% off and 85% right in sign). RPBE met it. Trends between faces are barely tested. No measured case had a halogen, a precursor or a large ligand, or was on Mo or a silicide.", "A random 162 steps were searched again on PET-MAD alone, about three times as hard and from another seed. In rev-vdW-DF2 its top was over 0.1 eV lower (about 14% of a typical barrier) in 24, and that much higher in 11. Only 10 of the lower ones were converged saddles that lead to the products, and those were at most 0.5 eV lower.", "As a test of the program alone, VASP made r²SCAN+rVV10 single points on the same structures for 1099 steps of smaller fragments without spin. Its barriers differed from our DFT code's by a mean 0.004 eV (0.6% of their mean size), and by at most 0.03."], "outcome": "The top is a saddle that was converged on DFT's forces, with a negative curvature along its mode. DFT relaxations from its two sides gave the structures before and after it. Those could stop at 0.05 eV/Å, so either may be a shelf and no true minimum.", "top_above_the_reactants_eV": {"rev-vdW-DF2": 0.09, "r²SCAN+rVV10": 0.13, "optB88-vdW": 0.08, "RPBE": 0.11, "range": "0.05 eV, 49% of their mean size (0.05 eV without RPBE)"}, "reaction_energy_eV": {"rev-vdW-DF2": -0.11, "r²SCAN+rVV10": -0.05, "optB88-vdW": -0.09, "RPBE": -0.07, "range": "0.06 eV, of values near zero (0.06 eV without RPBE)", "signs": "agree"}, "rates": {"about": "By transition-state theory, at kT/h over the highest in free energy of the top and the two sides, with no tunnelling, diffusion or count of equivalent paths. Where two fragments meet, a constant is per site, and is to be multiplied by both coverages. The adsorbate's atoms vibrate harmonically on a rigid slab, with imaginary modes and those under 50 cm⁻¹ raised to that, which understates the entropy of what is loosely bound.", "°C": [200, 300, 400], "forward": {"rev-vdW-DF2_zero_point_change_to_the_top_eV": -0.02, "rev-vdW-DF2_prefactor_over_the_top_at_300_°C_per_s": "4.3e+12", "log10_rate_constant_per_s": {"rev-vdW-DF2": [11.8, 12.0, 12.1], "r²SCAN+rVV10": [11.4, 11.7, 11.8], "optB88-vdW": [11.9, 12.1, 12.2], "RPBE": [11.6, 11.8, 12.0], "range": [0.5, 0.4, 0.4], "range_without_RPBE": [0.5, 0.4, 0.4]}}, "backward": {"rev-vdW-DF2_zero_point_change_to_the_top_eV": -0.01, "rev-vdW-DF2_prefactor_over_the_top_at_300_°C_per_s": "3.9e+12", "log10_rate_constant_per_s": {"rev-vdW-DF2": [10.6, 10.9, 11.2], "r²SCAN+rVV10": [10.7, 11.1, 11.3], "optB88-vdW": [10.9, 11.2, 11.4], "RPBE": [10.7, 11.1, 11.3], "range": [0.3, 0.3, 0.2], "range_without_RPBE": [0.3, 0.3, 0.2]}}}, "in_rev-vdW-DF2": {"apart": {"SiHBr2*": "Br to 1 Ti (×2); Si to 1 Ti", "Br*": "Br to 1 Ti", "SiHBr*": "Si to 1 Si and 2 Ti; H to 1 Ti; Br to 1 Ti"}, "along_the_path": {"before": {"eV_against_the_top_on_the_structures_mesh": -0.09, "parting_Si2–Br4_Å": 2.46, "bonded": "Br to 1 Ti (×2); Si to 1 Ti"}, "top": {"eV_against_the_top_on_the_structures_mesh": 0.0, "parting_Si2–Br4_Å": 2.92, "bonded": "Br to 1 Ti (×2); Si to 1 Si and 2 Ti"}, "after": {"eV_against_the_top_on_the_structures_mesh": -0.2, "parting_Si2–Br4_Å": 4.21, "bonded": "Br to 1 Ti (×2); Si to 1 Si and 2 Ti"}}, "at_the_top": {"bonds_to_the_slab_Å": {"Br1–Ti(s)": [2.64], "Si2–Ti(s)": [2.44, 3.09], "Si2–Si(s)": [2.84], "Br4–Ti(s)": [2.57]}, "own_bonds_Å": {"Br1–Si2": 2.43, "Si2–H3": 1.51}, "bader_charge_e": -0.81, "bader_charges_e": {"Br1": -0.59, "Si2": 0.95, "H3": -0.61, "Br4": -0.56}, "work_function_eV": {"clean": 4.59, "with_it": 4.92}, "d_band_centre_of_the_bonded_atoms_when_clean_eV": 1.03, "largest_move_of_a_slab_atom_Å": 0.26, "wavenumbers_cm-1": "114i 43 55 58 86 125 146 233 298 466 685 2065", "structure_Å": "Br1 0.00 0.00 2.32; Si2 2.27 -0.37 1.52; H3 2.89 0.15 2.79; Br4 2.04 -3.15 2.34; Ti(s) -0.06 0.68 -0.23; Ti(s) 2.79 -0.58 -0.85; Si(s) 2.12 2.04 0.02; Ti(s) 2.18 -3.71 -0.17"}}, "run_times": ["a search for a fragment's poses with the learned potential PET-MAD (68 atoms): 263 s on 16 vCPUs (AMD EPYC).", "a search for a step's saddles with the learned potential PET-MAD (68 atoms): 441 s on 16 vCPUs (Intel Xeon).", "rev-vdW-DF2 search for a saddle and its ends in our DFT code, with the learned potential PET-MAD choosing the steps (68 atoms): 289 s on 16 vCPUs (AMD EPYC).", "rev-vdW-DF2 relaxation of a slab in our DFT code (64 atoms): 52 s on 16 vCPUs (Intel Xeon).", "rev-vdW-DF2 single point on a slab in our DFT code, with a search for lower electronic states, 3 runs (64 to 68 atoms): 60 to 251 s each on 16 vCPUs (AMD EPYC, Intel Xeon).", "r²SCAN+rVV10 single point on a slab in our DFT code, with a search for lower electronic states, 2 runs (64 to 68 atoms): 132 to 346 s each on 16 vCPUs (Intel Xeon).", "optB88-vdW single point on a slab in our DFT code, with a search for lower electronic states, 2 runs (64 to 68 atoms): 32 to 72 s each on 16 vCPUs (AMD EPYC, Intel Xeon).", "RPBE single point on a slab in our DFT code, with a search for lower electronic states, 2 runs (64 to 68 atoms): 32 to 62 s each on 16 vCPUs (Intel Xeon).", "searches for saddles and their ends with a learned potential, and not DFT (68 atoms): 12 s on one shared H100.", "rev-vdW-DF2 force constants of an adsorbate by finite differences in our DFT code (68 atoms): 315 s on 16 vCPUs (AMD EPYC)."]}